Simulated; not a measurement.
{"material": "R-3m Bi₃Se₄(0001) on Pnma Ni₂Ge(101)", "family": "joints between two conductors", "design": {"substrate": "Ni2Ge", "film": "Bi3Se4", "fit": 1}, "method": "One abrupt interface between two stoichiometric slabs in vacuum, at 0 K, with the film strained to the substrate. Indices are on the axes of each space group's standard setting. Each crystal was relaxed beforehand in r²SCAN+rVV10 in VASP. The learned potential PET-MAD ranked its faces and endings, and with D3 chose the arrangement, and but for magnetic metals and some other magnets set the film's thinning and inner displacements and each slab's far face, which DFT holds as they are. r²SCAN+rVV10 in our DFT code (PAW, 480 eV, dipole correction) relaxed up to 6 Å on each side of the interface, and the same atoms of each slab alone, for up to three pairs of endings. The values are those of the pair with the highest work of separation less the cost of its two cuts, which is the potential's less what the bare slabs gain in DFT.", "check_against_measurements": {"summary": "The works were compared with published values for 30 pairs. The 6 pairs of solid elements, whose values rest on estimated surface energies, were 0.27 J/m² off (root mean square), but the 24 of a metal on a carbide, nitride or boride, mostly measured as liquid drops and then raised by 28% (the median by which the solid metals' calculated surface energies exceed their liquids' measured surface tensions), were 1.3 J/m² too high on average, and their differences hardly beat predicting none (1.15 against 1.26 J/m²). The work functions of 41 faces, nearly all of elements, were 0.31 eV off, and 0.11 eV too low on average. Works between other compounds, and the distance, are unchecked. About a fifth of the library was added after this comparison: most of its magnets, ordered alloys and semimetals, every crystal of over 24 atoms, and those with Pr, Nd or a noble gas.", "properties": {"work of separation": {"bar": "missed, with an error in a change of 1.18 J/m², against a bar of 0.45 and 1.44 for predicting no change", "least_change_taken_as_resolved": "1.45 J/m²"}, "contact potential": {"bar": "missed, with an error in a change of 0.41 eV, against a bar of 0.30 and 0.82 for predicting no change", "least_change_taken_as_resolved": "0.45 eV"}}}, "warnings": ["Nothing tests how far the two crystals would react in time, or whether this interface could be grown. Other faces, endings or oxygen contents can give very different values."], "caution": "Some of these results are doubtful; see the notes after them.", "substrate": {"formula": "Ni2Ge", "space_group": "Pnma", "lattice_lengths_A": [5.055, 3.787, 7.165], "face": "(101)", "cells_in_the_ending": 1, "outer_planes_before_relaxing": "NiGe, Ni₂Ge at 0.8 Å, Ni at 1.2 Å, NiGe at 2.3 Å", "on_the_relaxed_bare_face": "each element's outermost atom lies at a depth of 0.0 Å for Ge and 0.4 Å for Ni", "bare_work_function_eV": 4.91}, "film": {"formula": "Bi3Se4", "space_group": "R-3m", "lattice_lengths_A": [4.327, 4.327, 37.874], "face": "(0001)", "cells_in_the_ending": 1, "outer_planes_before_relaxing": "Se, Bi at 1.4 Å", "on_the_relaxed_bare_face": "each element's outermost atom lies at a depth of 0.0 Å for Se and 1.3 Å for Bi", "note": "The lattice lengths are the unstrained crystal's, and the bare levels the strained film's.", "bare_work_function_eV": 4.78}, "fit": "4 cells of Bi₃Se₄(0001) on 2 of Ni₂Ge(101), with [10-10] along [010], in 66.4 Å² and 100 atoms; the film is strained by +1.3% and +1.1% in the plane and −1.9% along its normal", "values": {"work_of_separation_J_per_m2": 1.47, "shortest_distance_across_A": 2.27, "contact_potential_eV": -0.13}, "standard_errors": {}, "definitions": {"work_of_separation_J_per_m2": "The energy to part the interface into two relaxed slabs, with the film still strained.", "shortest_distance_across_A": "The shortest distance between an atom of the substrate and one of the film.", "contact_potential_eV": "The film's work function less the substrate's, on the bare faces that join."}, "search": ["the learned potential PET-MAD, with D3's dispersion, relaxed 32 placings of 2 pairs of endings, and has a work of separation of 1.57 J/m² for this one", "Ni₂Ge ends, before relaxing and in one cell of its face, in NiGe, Ni₂Ge at 0.8 Å, Ni at 1.2 Å, NiGe at 2.3 Å", "Bi₃Se₄ ends, before relaxing and in one cell of its face, in Se, Bi at 1.4 Å"], "other_endings": ["in the same DFT with Ni₂Ge ending in NiGe, Ni₂ at 0.5 Å, NiGe at 1.1 Å, NiGe at 2.1 Å, which ranks 0.22 J/m² behind: contact potential −0.06 eV and work of separation 1.39 J/m², with a bare work function of 4.84 eV for Ni₂Ge and Se–Ni nearest across (its joined cell's furthest atom, of Bi, moved 1.70 Å; less sure, for a rearranged joined cell and the start of a reaction or of mixing)"], "bonding": "shortest distance across 2.27 Å (Se–Ni, the film's atom first); contacts within 1.17 times their covalent radii and 0.7 Å of both atoms' shortest: Se–Ni 12.0 per nm² at 2.27–2.53 Å, Bi–Ni 3.0 per nm² at 2.72–2.98 Å, Bi–Ge 3.0 per nm² at 2.82–2.86 Å", "structure": {"cell_A": [[7.573, 0.0, 0.0], [0.0, 8.769, 0.0], [0.0, 0.0, 38.4]], "symbols": "Ge Ni Ni Ni Ge Ni Ni Ge Ni Ni Ni Ge Ge Ni Ni Ni Ge Ni Ni Ge Ni Ni Ni Ge Ge Ni Ni Ni Ge Ni Ni Ge Ni Ni Ni Ge Ge Ni Ni Ni Ge Ni Ni Ge Ni Ni Ni Ge Ge Ni Ni Ni Ge Ni Ni Ge Ni Ni Ni Ge Ge Ni Ni Ni Ge Ni Ni Ge Ni Ni Ni Ge Se Bi Se Bi Se Bi Se Se Bi Se Bi Se Bi Se Se Bi Se Bi Se Bi Se Se Bi Se Bi Se Bi Se", "substrate_atoms": 72, "positions_from_the_learned_potential_A": [[0.95, 3.15, 7.62], [2.84, 1.46, 8.02], [0.95, 5.47, 8.36], [2.85, 7.53, 8.3], [0.95, 0.03, 8.16], [2.84, 3.75, 8.84], [0.95, 1.96, 9.71], [2.84, 5.84, 9.85], [0.95, 7.26, 10.09], [2.84, 0.32, 10.26], [0.95, 4.43, 10.65], [2.84, 2.69, 10.91], [0.95, 0.18, 11.68], [2.84, 7.18, 11.94], [0.95, 2.55, 12.38], [2.84, 4.52, 12.4], [0.95, 5.88, 12.6], [2.84, 0.84, 12.88], [0.95, 7.9, 13.81], [2.84, 2.87, 14.1], [0.95, 4.25, 14.32], [2.87, 6.21, 14.32], [0.95, 1.55, 14.72], [2.86, 8.57, 15.02], [0.95, 6.17, 15.68], [2.86, 4.33, 16.07], [0.96, 8.48, 16.45], [2.86, 1.63, 16.5], [0.93, 2.99, 16.74], [2.83, 6.75, 17.04], [0.92, 5.1, 17.7], [2.86, 8.76, 18.28], [0.92, 1.31, 18.34], [2.69, 3.36, 18.46], [0.93, 7.47, 18.83], [2.68, 5.67, 19.13], [4.74, 3.15, 7.62], [6.63, 1.46, 8.02], [4.74, 5.47, 8.36], [6.63, 7.53, 8.3], [4.74, 0.03, 8.16], [6.63, 3.75, 8.84], [4.73, 1.96, 9.71], [6.63, 5.84, 9.85], [4.74, 7.26, 10.09], [6.63, 0.32, 10.26], [4.74, 4.43, 10.65], [6.63, 2.69, 10.91], [4.73, 0.18, 11.68], [6.63, 7.18, 11.94], [4.73, 2.55, 12.38], [6.63, 4.52, 12.4], [4.73, 5.88, 12.6], [6.63, 0.84, 12.88], [4.73, 7.9, 13.81], [6.62, 2.87, 14.1], [4.73, 4.25, 14.3], [6.59, 6.21, 14.32], [4.73, 1.52, 14.71], [6.61, 8.57, 15.02], [4.72, 6.06, 15.83], [6.6, 4.34, 16.06], [4.73, 8.47, 16.56], [6.6, 1.64, 16.49], [4.73, 2.99, 16.74], [6.63, 6.78, 16.97], [4.68, 5.04, 17.97], [6.61, 0.01, 18.24], [4.72, 1.36, 18.53], [6.61, 3.39, 18.45], [4.79, 7.39, 18.98], [6.73, 5.74, 19.08], [4.71, 1.31, 30.78], [3.45, 7.89, 29.43], [2.19, 1.32, 27.47], [0.93, 7.9, 25.87], [3.44, 7.9, 24.41], [2.43, 1.13, 22.27], [0.95, 7.87, 21.17], [4.71, 5.7, 30.78], [3.45, 3.51, 29.43], [2.19, 5.7, 27.47], [0.93, 3.51, 25.87], [3.49, 3.5, 24.36], [2.33, 5.67, 21.92], [1.24, 2.6, 20.18], [0.93, 3.51, 30.78], [7.24, 1.31, 29.43], [5.98, 3.51, 27.47], [4.72, 1.32, 25.87], [7.22, 1.33, 24.37], [7.07, 4.37, 21.51], [4.65, 3.32, 19.79], [0.93, 7.89, 30.78], [7.24, 5.7, 29.43], [5.98, 7.9, 27.47], [4.72, 5.71, 25.87], [7.24, 5.7, 24.41], [5.27, 0.67, 21.13], [4.98, 6.75, 21.27]], "relaxed_positions_A": [[0.95, 3.15, 7.62], [2.84, 1.46, 8.02], [0.95, 5.47, 8.36], [2.85, 7.53, 8.3], [0.95, 0.03, 8.16], [2.84, 3.75, 8.84], [0.95, 1.96, 9.71], [2.84, 5.84, 9.85], [0.95, 7.26, 10.09], [2.84, 0.32, 10.26], [0.95, 4.43, 10.65], [2.84, 2.69, 10.91], [0.95, 0.18, 11.68], [2.84, 7.18, 11.94], [0.95, 2.55, 12.38], [2.84, 4.52, 12.4], [0.95, 5.88, 12.6], [2.84, 0.84, 12.88], [0.95, 7.9, 13.81], [2.84, 2.87, 14.09], [0.94, 4.25, 14.32], [2.87, 6.22, 14.36], [0.94, 1.59, 14.78], [2.85, 8.59, 15.01], [0.96, 6.12, 15.74], [2.85, 4.28, 16.08], [0.96, 8.42, 16.46], [2.85, 1.58, 16.56], [0.93, 2.99, 16.77], [2.84, 6.72, 17.09], [0.92, 5.07, 17.76], [2.86, 8.73, 18.3], [0.91, 1.27, 18.34], [2.69, 3.35, 18.47], [0.93, 7.43, 18.83], [2.69, 5.66, 19.2], [4.74, 3.15, 7.62], [6.63, 1.46, 8.02], [4.74, 5.47, 8.36], [6.63, 7.53, 8.3], [4.74, 0.03, 8.16], [6.63, 3.75, 8.84], [4.73, 1.96, 9.71], [6.63, 5.84, 9.85], [4.74, 7.26, 10.09], [6.63, 0.32, 10.26], [4.74, 4.43, 10.65], [6.63, 2.69, 10.91], [4.73, 0.18, 11.68], [6.63, 7.18, 11.94], [4.73, 2.55, 12.38], [6.63, 4.52, 12.4], [4.73, 5.88, 12.6], [6.63, 0.84, 12.88], [4.73, 7.9, 13.81], [6.62, 2.88, 14.09], [4.73, 4.26, 14.31], [6.59, 6.22, 14.37], [4.73, 1.57, 14.77], [6.62, 8.6, 15.02], [4.72, 6.03, 15.87], [6.59, 4.29, 16.08], [4.72, 8.42, 16.53], [6.59, 1.62, 16.55], [4.72, 2.97, 16.8], [6.63, 6.74, 17.0], [4.67, 5.02, 18.01], [6.61, -0.03, 18.23], [4.73, 1.31, 18.56], [6.6, 3.39, 18.5], [4.78, 7.37, 19.0], [6.72, 5.72, 19.13], [4.72, 1.33, 30.8], [3.47, 7.91, 29.44], [2.2, 1.34, 27.49], [0.95, 7.92, 25.89], [3.43, 7.92, 24.39], [2.45, 1.11, 22.28], [0.94, 7.85, 21.15], [4.72, 5.72, 30.8], [3.47, 3.53, 29.44], [2.2, 5.72, 27.49], [0.95, 3.53, 25.89], [3.48, 3.51, 24.34], [2.31, 5.66, 22.0], [1.26, 2.57, 20.17], [0.94, 3.52, 30.8], [7.25, 1.33, 29.44], [5.99, 3.53, 27.49], [4.73, 1.34, 25.89], [7.22, 1.36, 24.36], [7.09, 4.3, 21.59], [4.62, 3.27, 19.83], [0.94, 7.91, 30.8], [7.25, 5.72, 29.44], [5.99, 7.92, 27.49], [4.73, 5.72, 25.89], [7.22, 5.73, 24.41], [5.28, 0.63, 21.13], [5.03, 6.66, 21.27]], "largest_force_eV_per_A": 0.02}, "notes_on_the_results": {"warnings": ["The joined cell has rearranged, moving an atom of Se in Bi₃Se₄ by 2.3 Å, and another search could end elsewhere.", "The crystals have begun to react or mix, and the values include that. These atoms have lost at least half of their shortest bonds to their own crystal, and are bonded to the other: 1 Bi of Bi₃Se₄ (from Se to Ni)."]}, "run_times": ["structure search with the learned potential PET-MAD and D3 (100 atoms): 201 s on 16 vCPUs (Intel Xeon).", "r²SCAN+rVV10 relaxation of a slab in our DFT code, 5 runs (28 to 100 atoms): 38 to 240 s each on 16 vCPUs (AMD EPYC, Intel Xeon).", "r²SCAN+rVV10 single point of a slab in our DFT code, 5 runs (28 to 100 atoms): 28 to 296 s each on 16 vCPUs (AMD EPYC, Intel Xeon)."]}